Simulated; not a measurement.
{"formula": "RhGe", "space_group": "P2_13", "property": "electric field gradients and quadrupole couplings", "method": {"name": "r²SCAN", "program": "dft", "known_error": "In our tests on 74 crystals, 83 quadrupole couplings of various elements lay typically 10% from the measured ones, and within 25% four times in five, though small ones can be far off."}, "notes": ["The gradients are for atoms at rest. Vzz is the tensor's principal value of largest size. A coupling is the size of eQVzz/h, for the isotope's tabulated quadrupole moment Q (Stone, IAEA, INDC(NDS)-0833, 2021).", "The remaining notes are on the crystal's structure and ground state.", "A real form can lie above another if it is made at high pressure or temperature. DFT can also misrank two forms, as r²SCAN puts rutile above anatase, and hcp Co above bcc."], "caution": "Some of these results are doubtful; see the notes after them.", "values": {"sites": {"Rh": {"Vzz_1e21_V_per_m2": 2.16, "asymmetry": 0.0}, "Ge": {"Vzz_1e21_V_per_m2": -12.2, "asymmetry": 0.0, "Vzz_axis": "along ⟨111⟩ (towards a neighbouring Rh)", "isotope": "73Ge", "quadrupole_coupling_size_MHz": 57.7, "highest_NQR_line_MHz": 9.62}}}, "structure": {"cell": {"a": 4.906}, "sites": [["Rh", "4a", 0.1172, 0.1172, 0.1172], ["Ge", "4a", 0.8337, 0.8337, 0.8337]], "relaxed_in": "r²SCAN", "starting_structure": "a calculated one from the Materials Project"}, "ground_state": {"method": "r²SCAN", "program": "dft", "energy_above_hull_meV_per_atom": 66, "magnetic_order": "none"}, "notes_on_the_results": {"notes": ["Among the atoms of Ge, Vzz lies along 4 different directions.", "By Löwdin's projections, Ge's p orbital along the axis of Vzz holds 0.98 electrons, and the two across it 0.84 each on average. These counts move charge from anions to cations, so they compare only between sites with like neighbours, and to about 0.03 electron. In our tests an imbalance of under 0.2 electron followed the gradient poorly.", "At Rh, a coarser mesh of k-points may change the gradient by up to a quarter, or by 0.04 × 10²¹ V/m² where it is small.", "The remaining notes are on the crystal's structure and ground state.", "The crystal lies 66 meV per atom above another structure of this formula, a measured one (COD 9008941) in space group Pnma."]}, "run_times": {"this_property": ["r²SCAN single point with electric field gradients (8 atoms, 3,456 k-points): 15 s on 16 vCPUs (AMD EPYC).", "r²SCAN single point with electric field gradients (8 atoms, 1,458 k-points): 23 s on 4 vCPUs (AMD EPYC).", "r²SCAN single point (8 atoms, 686 k-points): 11 s on 4 vCPUs (AMD EPYC).", "Together these used 6.3 vCPU-minutes."]}}